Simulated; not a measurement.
{"formula": "SmScO3", "space_group": "Pnma", "property": "relaxed structure and ground state", "method": {"name": "rVV10", "program": "VASP 6.6.1", "in_general": "The crystal is relaxed with density functional theory in VASP, a plane-wave PAW code, using rVV10, a nonlocal van der Waals functional, with spin. DFT starts from a learned potential's guess (PET-MAD or PET-OMat) where that lies near the starting structure, and from the starting structure too where the guess goes far. A few collinear magnetic orders are tried wherever a moment survives, and the relaxation keeps the starting symmetry unless such an order lowers it. All this is at 0 K, for perfectly ordered crystals, without zero-point energy, spin–orbit coupling or a Hubbard U. VASP gives the energies, forces and stresses, and our own optimiser moves the atoms and the cell, with the stress corrected for the finite cutoff.", "caveats": ["Holding 4f in the core can leave false steps in formation energy against La and Lu, which keep it in the valence. We haven't measured them in rVV10. A frozen 4f shell overstates the lanthanides' contraction. In our r²SCAN tests against measured cells, insulators' volumes were typically 2% too large with Pr or Nd and 1 to 2% too small with Dy to Tm, against 0.5% too large with Y, La or Lu.", "Our PAW files hold the 4f electrons of Sm in the core, as those of a trivalent ion, so its 4f moments and levels are left out unless a method treats that shell by name."]}, "notes": ["Sm is calculated as trivalent, with its 4f electrons held in the core, so their moment and levels are left out.", "Holding 4f in the core can leave false steps in formation energy against La and Lu, which keep it in the valence. We haven't measured them in rVV10. A frozen 4f shell overstates the lanthanides' contraction. In our r²SCAN tests against measured cells, insulators' volumes were typically 2% too large with Pr or Nd and 1 to 2% too small with Dy to Tm, against 0.5% too large with Y, La or Lu."], "structure": {"cell": {"a": 5.833, "b": 8.033, "c": 5.569}, "sites": [["Sm", "4c", 0.0597, 0.25, 0.4839], ["Sc", "4a", 0, 0, 0], ["O", "4c", 0.4544, 0.25, 0.6158], ["O", "8d", 0.1969, 0.5604, 0.6946]], "relaxed_in": "rVV10", "starting_structure": "a measured one from the Crystallography Open Database", "before_relaxation": {"space_group": "Pnma", "cell": {"a": 5.762, "b": 7.967, "c": 5.534}, "sites": [["Sm", "4c", 0.0569, 0.25, 0.4854], ["Sc", "4a", 0, 0, 0], ["O", "4c", 0.4512, 0.25, 0.6118], ["O", "8d", 0.1944, 0.5606, 0.6986]]}}, "values": {"volume_Å3_per_atom": 13.05, "density_g_per_cm3": 6.19, "formation_energy_eV_per_atom": -3.728, "band_gap_eV": 4.32, "least_direct_gap_eV": 4.32, "magnetic_order_without_4f_moments": "none"}, "measured": ["Measured at an unlisted temperature: a = 5.762 Å, b = 7.967 Å and c = 5.534 Å (Liferovich and Mitchell, Journal of Solid State Chemistry 177, 2188, 2004; COD 1532830). The relaxed volume is 2.7% larger. In the measured cell, the relaxed fractional coordinates put every atom within 0.03 Å of its measured place."], "notes_on_the_results": {"notes": ["Relaxed SmScO₃: space group Pnma, 20 atoms in the primitive cell, 13.05 Å³ per atom, 6.19 g/cm³", "Neighbours: Sm has 8 O at 2.31 to 2.87 Å [1 more O at 3.40 Å]. Sc has 6 O (2 at 2.11 and 4 at 2.13 Å) [ScO₆ octahedron]. O1 has 2 Sc at 2.13 Å and 2 Sm at 2.31 and 2.42 Å. O2 has 2 Sc at 2.11 and 2.13 Å (144° apart) and 3 Sm (1 at 2.36, 1 at 2.63 and 1 at 2.87 Å). The shortest Sm–Sc distance is 3.26 Å and Sm–Sm 3.91 Å.", "Formation energy: −3.728 eV per atom, from rhombohedral Sm (space group R-3m), hcp Sc (space group P6_3/mmc) and O₂ molecules.", "Magnetism: no moments survive from a start with parallel spins. Sm's 4f moment is left out, since its 4f electrons are held in the core.", "Band gap (rVV10): 4.32 eV, direct, at Γ."]}, "run_times": {"this_calculation": ["VASP, rVV10 single point, 2 runs (20 atoms): 66 s (24 k-points, spin-polarised, light settings) and 78 s (90 k-points) on 32 vCPUs (AMD EPYC).", "The learned potential PET-OMat, finite-difference Hessian to precondition DFT's relaxation (20 atoms): 10 s on 4 vCPUs (Intel Xeon).", "VASP, rVV10 relaxation (20 atoms, 24 k-points, 3 steps): 2.1 min on 32 vCPUs (AMD EPYC).", "VASP, rVV10 single point with band energies (20 atoms, 36 k-points, bands at 76 k-points): 2.5 min on 32 vCPUs (AMD EPYC).", "Together these used 3.7 vCPU-hours."]}}